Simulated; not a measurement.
{"series": "The resistance of grain boundaries in TiSi2 (C54): twins by 180° about the boundary's normal", "what_changes": "the plane. A member keeps its usual name, which may be another description of the same boundary.", "about": "These values are gathered from the members' own records, and the series may have further members that aren't given here. A pair of members is compared in the methods that have both. The methods disagree on it if two put it in opposite orders, each by more than any stated margin, and it's otherwise too close to tell if one is within that margin. Signs are counted likewise. A percentage is null where the mean size is within the margin. Agreement between methods doesn't show that they're right.", "quantities": [{"quantity": "the specific resistance at 300 K, in fΩ m²", "methods_and_checks": [{"for": ["(011) twin boundary", "(012) twin boundary", "(021) twin boundary", "(023) twin boundary", "(031) twin boundary", "(101) twin boundary", "(102) twin boundary", "(103) twin boundary", "(110) twin boundary", "(111) twin boundary", "(112) twin boundary", "(113) twin boundary", "(120) twin boundary", "(121) twin boundary", "(122) twin boundary", "(123) twin boundary", "(130) twin boundary", "(131) twin boundary", "(132) twin boundary", "(133) twin boundary", "(201) twin boundary", "(210) twin boundary", "(211) twin boundary", "(311) twin boundary", "(313) twin boundary", "(331) twin boundary"], "about": "Landauer transmission from plane-wave DFT, in r²SCAN, PBEsol and LAK (the meta-GGA of Lebeda, Aschebrock and Kümmel), across one flat, ordered boundary that r²SCAN relaxed from potentials' proposals. The resistance leaves out the perfect crystals' ballistic one. We found no usable measurement of the resistance of a boundary or fault in such a compound. On elemental metals' clean boundaries this method missed its lab check, as in earlier studies, since real polycrystals resisted up to several times as much."}, {"for": ["(032) twin boundary"], "about": "Landauer transmission from plane-wave DFT, in r²SCAN, PBEsol and LDA, across one flat, ordered boundary that r²SCAN relaxed from potentials' proposals. The resistance leaves out the perfect crystals' ballistic one. We found no usable measurement of the resistance of a boundary or fault in such a compound. On elemental metals' clean boundaries this method missed its lab check, as in earlier studies, since real polycrystals resisted up to several times as much."}], "members": [{"member": "(011) twin boundary", "r²SCAN": 0.824, "PBEsol": 0.779, "LAK": 0.81}, {"member": "(012) twin boundary", "r²SCAN": 2.5, "PBEsol": 2.51, "LAK": 2.47}, {"member": "(021) twin boundary", "r²SCAN": 2.29, "PBEsol": 2.26, "LAK": 2.27}, {"member": "(023) twin boundary", "r²SCAN": 2.04, "PBEsol": 2.05, "LAK": 2.01}, {"member": "(031) twin boundary", "r²SCAN": 1.57, "PBEsol": 1.56, "LAK": 1.54}, {"member": "(032) twin boundary", "note": "In PBEsol and LDA: the program warned of lost moment.", "r²SCAN": 1.84, "PBEsol": 1.77, "LDA": 1.78}, {"member": "(101) twin boundary", "r²SCAN": 0.952, "PBEsol": 0.942, "LAK": 0.935}, {"member": "(102) twin boundary", "note": "In LAK: the program didn't reach its target for the k-points.", "r²SCAN": 1.7, "PBEsol": 1.69, "LAK": 1.69}, {"member": "(103) twin boundary", "r²SCAN": 1.14, "PBEsol": 1.14, "LAK": 1.12}, {"member": "(110) twin boundary", "note": "Few or none of the search's random starts led straight to this form, so a lower one may well exist.", "r²SCAN": 1.83, "PBEsol": 1.8, "LAK": 1.78}, {"member": "(111) twin boundary", "r²SCAN": 1.63, "PBEsol": 1.63, "LAK": 1.63}, {"member": "(112) twin boundary", "r²SCAN": 1.56, "PBEsol": 1.54, "LAK": 1.54}, {"member": "(113) twin boundary", "r²SCAN": 1.67, "PBEsol": 1.65, "LAK": 1.66}, {"member": "(120) twin boundary", "note": "Few or none of the search's random starts led straight to this form, so a lower one may well exist. In r²SCAN: the program didn't reach its target for the k-points.", "r²SCAN": 2.01, "PBEsol": 1.98, "LAK": 1.98}, {"member": "(121) twin boundary", "r²SCAN": 2.12, "PBEsol": 2.09, "LAK": 2.11}, {"member": "(122) twin boundary", "r²SCAN": 1.66, "PBEsol": 1.66, "LAK": 1.65}, {"member": "(123) twin boundary", "note": "Few or none of the search's random starts led straight to this form, so a lower one may well exist.", "r²SCAN": 2.05, "PBEsol": 2.02, "LAK": 2.04}, {"member": "(130) twin boundary", "r²SCAN": 2.01, "PBEsol": 2.02, "LAK": 1.97}, {"member": "(131) twin boundary", "r²SCAN": 1.93, "PBEsol": 1.91, "LAK": 1.9}, {"member": "(132) twin boundary", "note": "In the transmission's longer slab r²SCAN leaves a force of 0.10 eV/Å on a relaxed atom.", "r²SCAN": 2.17, "PBEsol": 2.19, "LAK": 2.14}, {"member": "(133) twin boundary", "r²SCAN": 1.77, "PBEsol": 1.78, "LAK": 1.72}, {"member": "(201) twin boundary", "r²SCAN": 2.29, "PBEsol": 2.31, "LAK": 2.26}, {"member": "(210) twin boundary", "r²SCAN": 2.24, "PBEsol": 2.22, "LAK": 2.21}, {"member": "(211) twin boundary", "r²SCAN": 2.38, "PBEsol": 2.41, "LAK": 2.35}, {"member": "(311) twin boundary", "r²SCAN": 1.8, "PBEsol": 1.83, "LAK": 1.77}, {"member": "(313) twin boundary", "r²SCAN": 1.79, "PBEsol": 1.8, "LAK": 1.77}, {"member": "(331) twin boundary", "r²SCAN": 1.89, "PBEsol": 1.9, "LAK": 1.86}], "agreement": {"margin": 0.02, "all methods": {"on_each_member's_sign": {"agree": 27, "disagree": 0}, "on_each_pair's_order": {"agree": 333, "disagree": 4, "too_close_to_tell": 14}}, "PBEsol against r²SCAN": {"on_each_member's_sign": {"agree": 27, "disagree": 0}, "on_each_pair's_order": {"agree": 334, "disagree": 3, "too_close_to_tell": 14}, "mean_difference": -0.00796, "mean_absolute_difference_as_percent_of_the_mean_size": 1.1, "mean_absolute_difference_in_changes_between_members_as_percent_of_their_mean_size": 6.1}, "LAK against r²SCAN": {"on_each_member's_sign": {"agree": 26, "disagree": 0}, "on_each_pair's_order": {"agree": 315, "disagree": 0, "too_close_to_tell": 10}, "mean_difference": -0.0243, "mean_absolute_difference_as_percent_of_the_mean_size": 1.3, "mean_absolute_difference_in_changes_between_members_as_percent_of_their_mean_size": 3.0}}}]}